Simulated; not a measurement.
{"material": "amorphous SiO₂/largely crystalline HfO₂ with an oxide layer of 75% Sn and 25% La", "family": "dipole layers between amorphous silica and largely crystalline hafnia", "design": {"dopant": "Sn", "codopant": "La", "share": 25}, "added_cations_1e14_per_cm2": {"La": 1.81, "Sn": 5.44}, "method": "Learned potentials made this structure. NEP89 quenched the two films, and PET-MAD relaxed them, and then, with every mass set to 25 u, melted the middle of the stack at 5000 K, held it at 3200 K for 4.5 ps, cooled it to 1400 K in 9 ps and then to 100 K, and relaxed it. r²SCAN at 500 eV (PAW, Γ point, dipole correction) then relaxed it for up to 12 steps, towards 0.12 eV/Å. Atoms tagged 0 stayed where the potentials put them, and those tagged 2 moved as one body. The undoped stacks' and crystalline oxides' values were calculated beforehand in the DFT code, with the same PAW files. A threshold shift is the vacuum step of a blank, which is the same stack with a layer of HfO₂, less this stack's.", "check_against_measurements": "This method missed its check: for six elements, differences between mean shifts were 0.32 V off, where 0.25 was allowed and predicting no change gives 0.44. That supports a large change's direction, and not its size. The other quantities are unchecked. No measured shift was compared for Sn.", "limits": "There is no silicon channel, gate metal or fixed charge, and the layer was put at the interface by hand. The potentials have no explicit long-range electrostatics. PET-MAD's energies favour large dipoles more than r²SCAN's do, so it probably exaggerates differences between layers. The slab's free faces can set its gap. The melt's height is fixed by an assumed volume for each oxide, which the added thickness mostly repeats.", "note": "This is one small glass. Its step scatters from glass to glass by 0.6 to 1.2 V, depending on the layer, so only the mean of many is a prediction. A state's shares are as the DFT code divides it among the atoms, and another division would give other shares.", "zero_of_the_shifts": "The blank only adds HfO₂ to HfO₂, which should shift nothing, yet its vacuum step lies 0.26 ± 0.05 V from that of the stack with no layer, for an unknown cause. So the zero of these shifts is unsure by about that much, and those from the blank were mostly more negative than the measured ones. This layer's mean shift is negative from the blank and positive from the stack with no layer, so the calculation doesn't show which way it moves a threshold.", "threshold_shift_of_all_cells_V": {"mean": -0.218, "standard_error": 0.074, "cells": 124, "mean_from_the_stack_with_no_layer": 0.048}, "r2SCAN": {"vacuum_step_hafnia_less_silica_eV": -1.812, "slab_gap_eV": 3.041, "highest_filled_state_shares": {"Si": 0.03, "O": 0.94, "Hf": 0.0, "La": 0.02, "Sn": 0.01}, "lowest_empty_state_shares": {"Si": 0.02, "O": 0.58, "Hf": 0.05, "La": 0.01, "Sn": 0.33}, "threshold_shift_V": 0.304, "largest_force_left_eV_per_angstrom": 2.179, "dopants": {"La": {"effective_coordination_number": 6.69, "oxygen_bond_angstrom": 2.529, "share_of_its_oxygens_on_Si": 0.67, "share_of_its_oxygens_on_Hf": 0.2}, "Sn": {"effective_coordination_number": 5.55, "oxygen_bond_angstrom": 2.067, "share_of_its_oxygens_on_Si": 0.42, "share_of_its_oxygens_on_Hf": 0.42}}, "Si_O_Si_bridges": 40, "oxygens_on_one_Si": 16, "O_O_bonds": 0}, "structure_from_the_learned_potentials": {"cell_angstrom": [10.5, 10.5, 30.0], "elements": "Si O O O O O O Si O Si O O Si O Si Si O O O O O O O Si O Si Si Si O Si O O Si O Si O O O Si Si O O O O O O Si Si O O O O O O Si Si O O O O O Si Si O O O O Si O Si O Si O Hf Hf O Hf Hf Hf O O Hf Hf O O Hf Hf O Hf O O O O O O O Hf O Hf Hf O O O Hf O O O O O O Hf O O Hf O O O Hf O O O Hf O O O Hf O Hf O O O O O O O Hf Hf O Hf Hf O O O O La O La Sn O Sn Sn Sn O O O O O O O Sn O O Sn O O O O", "tags": "00010101010100010110011010101001110000010110100111100011001011001011111012222121222122121121212221111221221122111111122222211221112121211221211111111111111111111111111", "positions_angstrom": [[4.192, 7.309, 6.618], [10.113, 2.678, 7.294], [5.676, 0.878, 5.496], [1.583, 3.926, 13.775], [7.445, 2.252, 7.001], [4.119, 8.325, 12.969], [2.158, 2.069, 6.772], [5.4, 8.536, 12.039], [2.629, 6.923, 6.39], [0.803, 0.881, 12.079], [1.363, 6.406, 8.718], [2.246, 5.221, 10.82], [7.486, 5.762, 8.952], [6.693, 7.176, 8.839], [5.198, 10.013, 6.315], [8.678, 0.319, 10.17], [8.448, 8.192, 6.751], [7.564, 5.488, 10.56], [7.645, 5.009, 13.114], [10.499, 6.681, 6.351], [5.989, 3.708, 5.628], [3.842, 3.276, 10.414], [1.811, 7.824, 10.844], [3.377, 1.341, 7.568], [8.483, 7.382, 12.446], [1.363, 6.176, 7.091], [7.261, 0.444, 12.854], [5.959, 2.256, 6.378], [3.764, 4.787, 18.504], [1.162, 3.162, 7.454], [6.44, 9.789, 7.336], [9.505, 3.446, 13.964], [1.238, 6.388, 10.32], [7.502, 0.519, 11.258], [8.837, 1.728, 7.598], [5.156, 6.067, 6.258], [8.263, 9.516, 9.154], [6.666, 4.734, 7.998], [5.213, 7.354, 9.456], [0.461, 2.88, 14.48], [4.788, 8.552, 5.712], [7.07, 1.858, 13.58], [4.709, 5.933, 10.189], [4.737, 2.256, 7.478], [3.491, 5.171, 15.197], [1.644, 3.34, 9.01], [6.424, 5.077, 6.404], [2.826, 5.053, 13.756], [9.932, 7.991, 14.342], [1.974, 6.405, 13.338], [0.54, 1.487, 13.611], [8.926, 6.031, 8.269], [8.643, 1.626, 9.206], [3.774, 10.405, 6.984], [5.903, 1.817, 16.817], [7.389, 6.172, 12.031], [4.245, 7.67, 8.215], [7.83, 5.786, 5.903], [5.153, 8.652, 10.455], [1.404, 4.589, 6.767], [0.491, 3.114, 16.09], [8.434, 8.357, 13.811], [8.938, 6.659, 6.758], [8.978, 0.225, 6.986], [6.258, 5.041, 15.549], [2.813, 1.052, 9.065], [10.362, 6.013, 11.031], [2.509, 2.397, 9.993], [10.041, 0.372, 11.116], [3.776, 4.822, 10.969], [6.08, 7.073, 12.187], [8.029, 9.513, 7.544], [8.382, 9.955, 13.552], [9.56, 1.337, 24.078], [4.312, 9.171, 22.977], [0.813, 7.732, 24.501], [6.061, 1.336, 24.078], [0.688, 2.75, 19.212], [9.56, 6.587, 24.076], [4.312, 9.411, 20.84], [2.562, 8.054, 22.684], [7.81, 9.174, 22.98], [2.561, 6.583, 24.074], [4.214, 4.144, 20.82], [0.807, 5.291, 24.443], [0.811, 3.92, 22.975], [9.645, 5.512, 20.296], [7.806, 5.293, 24.45], [2.602, 0.371, 20.411], [0.794, 6.65, 20.639], [7.812, 2.486, 24.504], [4.383, 7.459, 16.909], [6.061, 2.806, 22.688], [5.978, 9.85, 12.855], [7.812, 7.735, 24.504], [4.31, 7.732, 24.502], [7.809, 3.923, 22.978], [9.49, 9.217, 19.169], [4.612, 5.316, 16.804], [6.02, 0.128, 20.378], [0.692, 9.017, 17.3], [2.561, 2.804, 22.683], [4.309, 2.482, 24.502], [4.152, 8.17, 18.961], [7.806, 0.044, 24.452], [9.549, 0.084, 22.493], [4.77, 3.004, 16.961], [6.306, 6.197, 18.089], [0.813, 2.482, 24.502], [2.556, 0.079, 22.492], [2.52, 5.498, 20.145], [7.82, 6.633, 20.3], [8.011, 8.204, 17.097], [4.371, 2.902, 19.072], [0.792, 1.388, 20.706], [0.891, 6.09, 15.748], [2.453, 7.019, 18.788], [0.811, 9.17, 22.976], [9.559, 8.058, 22.689], [6.056, 0.083, 22.492], [0.807, 0.041, 24.445], [4.311, 3.921, 22.975], [2.557, 5.329, 22.491], [7.7, 9.386, 20.859], [1.38, 4.544, 18.48], [6.061, 6.584, 24.077], [6.055, 5.332, 22.49], [6.072, 5.455, 20.306], [2.342, 8.815, 14.692], [0.761, 4.073, 20.811], [4.311, 0.041, 24.448], [0.881, 9.432, 20.825], [6.062, 8.057, 22.689], [6.188, 3.877, 19.101], [9.548, 5.333, 22.491], [7.855, 2.767, 19.211], [9.545, 0.239, 20.439], [9.56, 2.808, 22.689], [2.561, 1.334, 24.075], [0.827, 8.207, 19.145], [4.31, 5.29, 24.447], [5.993, 9.163, 18.878], [7.954, 4.125, 20.826], [9.552, 1.565, 18.842], [4.828, 9.025, 15.272], [8.821, 5.148, 15.889], [10.189, 5.636, 13.212], [7.79, 8.2, 19.054], [9.391, 4.071, 18.693], [2.186, 8.337, 12.689], [10.489, 4.987, 17.104], [7.593, 3.59, 14.661], [2.523, 1.968, 18.917], [1.614, 2.037, 11.278], [7.177, 7.812, 14.705], [4.472, 6.703, 20.32], [7.324, 2.512, 16.37], [6.157, 1.459, 18.459], [7.716, 1.379, 20.616], [7.435, 6.502, 16.369], [2.68, 9.553, 18.897], [1.814, 10.184, 12.301], [0.897, 8.035, 15.733], [5.402, 0.525, 16.029], [3.973, 4.777, 12.61], [9.947, 6.582, 18.461], [4.43, 1.419, 20.508]]}, "structure_after_r2SCAN": {"cell_angstrom": [10.5, 10.5, 30.0], "elements": "Si O O O O O O Si O Si O O Si O Si Si O O O O O O O Si O Si Si Si O Si O O Si O Si O O O Si Si O O O O O O Si Si O O O O O O Si Si O O O O O Si Si O O O O Si O Si O Si O Hf Hf O Hf Hf Hf O O Hf Hf O O Hf Hf O Hf O O O O O O O Hf O Hf Hf O O O Hf O O O O O O Hf O O Hf O O O Hf O O O Hf O O O Hf O Hf O O O O O O O Hf Hf O Hf Hf O O O O La O La Sn O Sn Sn Sn O O O O O O O Sn O O Sn O O O O", "tags": "00010101010100010110011010101001110000010110100111100011001011001011111012222121222122121121212221111221221122111111122222211221112121211221211111111111111111111111111", "positions_angstrom": [[4.192, 7.309, 6.618], [10.113, 2.678, 7.294], [5.676, 0.878, 5.496], [1.816, 3.532, 13.431], [7.445, 2.252, 7.001], [4.108, 7.979, 13.23], [2.158, 2.069, 6.772], [5.358, 8.209, 12.248], [2.629, 6.923, 6.39], [0.992, 0.514, 11.805], [1.363, 6.406, 8.718], [2.459, 5.276, 10.754], [7.486, 5.762, 8.952], [6.693, 7.176, 8.839], [5.198, 10.013, 6.315], [8.675, 0.291, 10.144], [8.448, 8.192, 6.751], [7.526, 5.323, 10.508], [7.87, 4.706, 13.05], [10.499, 6.681, 6.351], [5.989, 3.708, 5.628], [3.893, 3.192, 10.291], [0.824, 7.229, 11.338], [3.377, 1.341, 7.568], [8.523, 7.084, 12.26], [1.363, 6.176, 7.091], [7.286, 0.079, 12.854], [5.959, 2.256, 6.378], [4.631, 3.736, 18.298], [1.162, 3.162, 7.454], [6.44, 9.789, 7.336], [9.824, 2.965, 13.609], [1.074, 5.971, 10.236], [7.532, 0.395, 11.272], [8.837, 1.728, 7.598], [5.156, 6.067, 6.258], [8.263, 9.516, 9.154], [6.666, 4.734, 7.998], [5.213, 7.354, 9.456], [0.774, 2.387, 14.085], [4.788, 8.552, 5.712], [7.145, 1.471, 13.658], [4.805, 5.85, 10.064], [4.737, 2.256, 7.478], [3.67, 4.47, 15.026], [1.644, 3.34, 9.01], [6.424, 5.077, 6.404], [3.012, 4.684, 13.573], [10.07, 7.577, 14.077], [2.252, 6.068, 13.291], [0.879, 0.921, 13.419], [8.926, 6.031, 8.269], [8.643, 1.626, 9.206], [3.774, 10.405, 6.984], [6.688, 0.98, 16.418], [7.414, 5.876, 12.034], [4.245, 7.67, 8.215], [7.83, 5.786, 5.903], [5.03, 8.438, 10.665], [1.404, 4.589, 6.767], [0.884, 2.436, 15.692], [8.557, 7.986, 13.645], [8.938, 6.659, 6.758], [8.978, 0.225, 6.986], [6.632, 4.347, 15.439], [2.813, 1.052, 9.065], [10.379, 4.963, 10.642], [2.521, 2.377, 9.961], [10.085, 0.246, 10.968], [3.942, 4.727, 10.852], [6.083, 6.744, 12.293], [8.029, 9.513, 7.544], [8.495, 9.579, 13.402], [10.736, 0.177, 23.648], [5.488, 8.011, 22.546], [1.99, 6.572, 24.071], [7.237, 0.176, 23.648], [1.82, 1.806, 18.634], [10.736, 5.427, 23.646], [5.508, 8.288, 20.418], [3.738, 6.894, 22.254], [8.986, 8.014, 22.55], [3.738, 5.424, 23.644], [5.459, 3.036, 20.46], [1.984, 4.131, 24.013], [1.987, 2.76, 22.545], [10.741, 4.407, 19.957], [8.982, 4.133, 24.02], [3.74, -0.712, 19.889], [1.922, 5.533, 20.305], [8.988, 1.326, 24.074], [5.499, 6.451, 16.427], [7.238, 1.646, 22.258], [6.013, 9.544, 12.879], [8.989, 6.575, 24.074], [5.487, 6.572, 24.072], [8.986, 2.763, 22.548], [10.622, 8.299, 18.756], [4.949, 4.393, 16.444], [7.156, -0.879, 19.958], [2.069, 7.996, 17.074], [3.738, 1.644, 22.253], [5.485, 1.323, 24.072], [5.51, 7.034, 18.735], [8.982, -1.116, 24.022], [10.725, -1.076, 22.063], [5.532, 2.152, 16.577], [7.244, 5.818, 18.242], [1.99, 1.322, 24.072], [3.733, -1.08, 22.062], [3.685, 4.519, 19.935], [9.013, 5.598, 20.142], [9.261, 7.164, 16.682], [5.466, 1.908, 18.746], [1.924, 0.285, 20.117], [1.127, 5.534, 15.438], [3.691, 6.046, 18.482], [1.988, 8.01, 22.546], [10.736, 6.898, 22.258], [7.233, -1.077, 22.062], [1.984, -1.119, 24.015], [5.487, 2.761, 22.545], [3.734, 4.169, 22.061], [8.864, 8.342, 20.461], [2.136, 3.665, 17.883], [7.238, 5.424, 23.647], [7.231, 4.172, 22.06], [7.258, 4.445, 19.973], [1.896, 8.708, 14.513], [1.954, 2.96, 20.332], [5.488, -1.119, 24.018], [2.231, 8.29, 20.344], [7.238, 6.897, 22.259], [7.243, 3.074, 18.514], [10.725, 4.173, 22.061], [8.832, 1.789, 18.617], [10.606, -0.677, 19.991], [10.737, 1.648, 22.258], [3.738, 0.174, 23.645], [1.944, 7.067, 18.812], [5.487, 4.13, 24.017], [7.27, 8.256, 18.443], [9.014, 2.982, 20.403], [10.637, 0.707, 18.37], [4.163, 8.687, 15.754], [9.103, 4.519, 15.764], [10.384, 5.25, 12.83], [9.003, 7.098, 18.738], [10.202, 3.236, 18.275], [2.168, 8.056, 12.661], [11.029, 4.188, 16.69], [8.02, 3.107, 14.551], [3.644, 0.959, 18.424], [1.651, 1.905, 11.212], [7.446, 7.417, 14.67], [5.496, 5.614, 20.231], [8.14, 1.712, 16.142], [6.976, 0.571, 18.061], [8.78, 0.348, 20.033], [7.69, 6.012, 16.148], [4.264, 8.651, 18.246], [2.032, 9.777, 11.625], [0.715, 7.435, 15.676], [6.019, -0.302, 15.75], [4.199, 4.524, 12.46], [10.86, 5.782, 18.301], [5.497, 0.35, 20.146]]}, "run_times": ["melt and quench of 2 cells with the learned potential PET-MAD, 64 runs (167 atoms): 2,199 to 6,487 s each on 4 vCPUs (AMD EPYC, Intel Xeon).", "r²SCAN relaxation, 127 runs (167 atoms): 126 to 1,233 s each on 16 vCPUs (AMD EPYC, Intel Xeon).", "HSE06 single point, 4 runs (167 atoms): 661 to 1,401 s each on 16 vCPUs (AMD EPYC, Intel Xeon)."]}